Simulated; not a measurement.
{"property": "binding of a point defect to a dislocation", "host": "GaAs", "host_structure": "zinc-blende", "dislocation": "90° Shockley partial", "burgers_vector": "1/6⟨112⟩, 2.31 Å long", "line": "⟨110⟩", "glide_plane": "{111}", "core": "Ga core", "form": "glide set, with the double-period reconstruction", "defect": "S in place of As", "series": ["Substitutes for As, and its vacancy, at the 90° Shockley partial (Ga core; double period) in GaAs, by defect", "S in place of As at the dislocations of GaAs, by dislocation"], "definition": "The defect's energy in the perfect crystal less that at its best place found at the core, each over the same cell without it, so that a positive value means attraction. The defect is defined by the atoms added and removed, and may take any shape. The main value has the Fermi level at the middle of each method's own gap, and on each side the charge that HSE06 makes stable there, among those found. The cores' own bands keep their filling.", "cell": "A periodic cell of 576 atoms, 16.0 Å long along the line, has two straight dislocations of opposite sign, joined by a ribbon of intrinsic stacking fault. Each lies 20 Å from the nearest other, and the cell was strained to cancel its mean stress, except along the line. The two cores are chemically unlike, and can carry opposite charges, which shifts each one's electrostatic potential. One dislocation takes the defect.", "method": "Plane-wave PAW DFT in our DFT code, at 0 K, with no vibrations or spin–orbit coupling. Every run has a cutoff of 330 eV (the middle of its fade, and below the program's default for many elements), with our DFT code's larger frozen core for As, and Gaussian smearing of 0.01 eV. r²SCAN relaxed the structures, at its own lattice. The values in HSE06 and a dielectric-dependent r²SCAN hybrid (8.6% exact exchange, which is 1/ε∞ in r²SCAN) are single points on those. Each supercell's energy follows our DFT code's search for lower electronic states, magnetic ones included. The reference is a perfect supercell of 576 atoms with the same length along the line. Forces are under 0.02 eV/Å, at the k-point (¼, ¼, ¼). Charged cells have Kumagai and Oba's correction, with r²SCAN's static permittivity (a mean of 13.7), and the two cells are aligned by the potential at the atoms farthest from the cores. A charge counts only where our own test finds its carriers bound to the defect, and not spread through the cell or along a core. A carrier that only a hybrid's own relaxation would trap is missed.", "search": "At the core the learned potential PET-MAD made 64 relaxations, from unlike sites and from random leaps. At each charge of the main search another learned potential relaxed 44 starts. DFT relaxed 16 structures: the lowest of those and some sites picked for their strain or bonding, and at other charges its own lowest and some with a bond opened. The perfect crystal was searched likewise, with 3 in DFT.", "known_errors": "This kind of calculation missed its small check against measurements. In Si, r²SCAN binds neutral O 44% and neutral B 90% more strongly than measured, and neutral Au 53% more weakly, though measurements average over sites. A weaker check of sites, mostly against images of nitride alloys, passed with 9 of 10: in eight cases in GaN, AlN and diamond (four from one experiment) r²SCAN puts the solute on the observed side of the core, as its size alone would, and in GaN it picks the dislocation that gathers more Al, but not the one that gathers more Mg. Binding energies in other hosts, and the charge levels, are unchecked. In 15 repeats, a cell with 1.8 times the atoms changed r²SCAN's binding by 0.025 eV (3%) on average, and by up to 0.08 eV (20%) for a charged dopant in GaAs. In 5, a longer line changed it by 0.016 eV (1%) on average. In 29 random cases, two searches from different seeds, one twice as wide and neither with exchanges of atoms, gave main values within 0.05 eV in 25. For a vacancy and an interstitial in SiC they differed by 0.6 and 0.7 eV (19 and 66%). In 6 cases the energy at some charge differed by over 0.1 eV, so the other charges and the levels are less sure. On 67 bindings in 14 semiconductors, r²SCAN in VASP differed by 0.024 eV (2%) on average, and at most by 0.18 eV (43%), for Cu in InP. That leaves out five in which VASP ended in another spin state, and those in which it gave no value. In 58 tests of r²SCAN, PBEsol and RPBE on small cells, these settings gave forces within 0.5% of those at 600 eV with the default cores.", "doubts": ["A charged defect's binding here includes the electrostatic potential of a charged line, which depends on the distance to the other core, and in a real crystal on its screening."], "charge": {"at_the_core": 1, "in_the_perfect_crystal": 1}, "binding_energy_eV": {"r²SCAN": 0.6, "HSE06": 0.61, "dielectric-dependent r²SCAN hybrid": 0.62}, "agreement": "All find attraction. They span 0.02 eV, or 3% of their mean size.", "by_charge": {"+2": {"r²SCAN at the core": "4 Ga at 2.42–2.50 Å, 1.0 μB, but not stable while the clean core is neutral, so the core itself may hold these carriers", "r²SCAN in the perfect crystal": "not calculated"}, "+1": {"r²SCAN at the core": "4 Ga at 2.41–2.52 Å, 0.0 μB", "r²SCAN in the perfect crystal": "4 Ga at 2.49 Å, 0.0 μB", "binding_eV": {"r²SCAN": 0.6, "HSE06": 0.61}}, "0": {"r²SCAN at the core": "leaves electrons in a band", "r²SCAN in the perfect crystal": "leaves electrons in a band"}, "−1": {"r²SCAN at the core": "changes the other dislocation's bonds, probably by passing carriers to it", "r²SCAN in the perfect crystal": "leaves electrons in a band"}}, "charge_levels": {"about": "Transitions between the charges that count, in eV above the perfect crystal's valence edge, so with no shallow, hydrogen-like ones. HSE06 has only the charges that r²SCAN makes stable in or near its gap, at the core or in the crystal. The core's are given only within the window in which the clean core stays neutral, as judged by the clean array's bands and by opening a bond to trap two carriers. Here it's narrowed by a deeper trap, which separate runs found by relaxing a guest's charged form without the guest.", "r²SCAN": {"crystal's_gap": 0.96, "in_the_perfect_crystal": "none found", "window": [0.25, 0.82], "at_the_core": "none found", "binding_eV_with_the_Fermi_level_at_the_window's_ends": [0.6, 0.6]}, "HSE06": {"crystal's_gap": 1.36, "in_the_perfect_crystal": "none found", "window": [0.48, 1.19], "at_the_core": "none found", "binding_eV_with_the_Fermi_level_at_the_window's_ends": [0.61, 0.61]}}, "by_place": {"about": "r²SCAN's binding at each unlike place that it relaxed, with the charge +1 there and in the perfect crystal.", "columns": ["x from the core's middle (Å)", "y", "the clean site's volume (% over the crystal's)", "nearest atoms", "binding (eV)"], "rows": [[-4.3, -0.4, -2.8, "4 Ga at 2.41–2.52 Å", 0.6], [-3.4, 3.0, -2.4, "4 Ga at 2.42–2.51 Å", 0.6], [3.3, 3.0, -3.4, "4 Ga at 2.39–2.48 Å", 0.59], [0.8, -0.4, 2.0, "4 Ga at 2.41–2.68 Å", 0.56], [4.2, -0.4, -2.7, "4 Ga at 2.43–2.52 Å", 0.55], [-2.6, -3.6, 8.1, "3 Ga at 2.42–2.44 Å", 0.03], [-10.5, -10.2, 0.2, "4 Ga at 2.48–2.49 Å", -0.01, "between the dislocations"]]}, "structures_in_r²SCAN": {"about": "Of the main states. Atoms are given in Å from the guest, with z along the line, and at the core y normal to {111}. The crystal's nearest neighbours are 2.45 Å apart. A Löwdin charge depends on its basis, and suits only a comparison of the two places.", "clean_core": {"period_ang": 8.02, "in_8.02_ang_of_line": {"rings_of_3_4_5_or_7_atoms": {"5": 4, "7": 8}, "atoms_without_their_four_usual_neighbours": {"Ga bonded to 3 As and 1 Ga": 4}}, "shortest_and_longest_bonds_ang": {"Ga–As": [2.4, 2.6], "Ga–Ga": [2.47, 2.47]}, "least_and_greatest_bond_angle_deg": [92, 136]}, "at_the_core": {"ang_from_the_core's_middle": 4.3, "side": "level with its middle", "clean_site's_Voronoi_volume_percent_over_the_crystal's": -2.8, "clean_site's_neighbours": {"Ga": 4}, "electron's_potential_energy_at_the_clean_site_over_the_far_atoms'_eV": 0.47, "nearest_atoms": "4 Ga at 2.41–2.52 Å", "ang_off_its_site": 0.03, "host_atoms_that_moved_over_0.3_bonds": 0, "Lowdin_charge_e": -0.11, "moment_added_to_the_cell_muB": 0.0, "charge_correction_eV": 0.06, "atoms": ["S 0.00 0.00 0.00", "Ga -2.26 0.84 -0.06", "Ga 1.19 0.81 1.97", "Ga 1.35 1.00 -1.85", "Ga 0.58 -2.46 -0.11", "As -1.74 -3.27 -0.11", "As 3.45 0.00 1.51", "Ga 3.58 0.99 -0.77", "As -3.26 -0.01 1.97", "As 0.88 3.27 1.86", "As -3.26 -0.02 -2.10", "As 0.27 0.06 -3.91", "As 0.82 3.39 -2.14", "As 0.27 0.06 4.09", "As -2.50 3.29 -0.11", "As 1.76 -3.24 1.93", "Ga -0.24 4.18 -0.12", "As 1.96 -3.06 -2.10", "Ga -2.93 -2.46 1.92", "Ga -2.96 -2.47 -2.12"]}, "in_the_perfect_crystal": {"nearest_atoms": "4 Ga at 2.49 Å", "ang_off_its_site": 0.0, "host_atoms_that_moved_over_0.3_bonds": 0, "Lowdin_charge_e": -0.1, "moment_added_to_the_cell_muB": 0.0, "charge_correction_eV": 0.06, "atoms": ["S 0.00 0.00 0.00", "Ga 2.34 0.83 0.00", "Ga -1.17 0.83 2.03", "Ga 0.00 -2.49 0.00", "Ga -1.17 0.83 -2.03", "As -1.15 3.27 1.99", "As -1.15 3.27 -1.99", "As 2.29 3.27 0.00", "As -3.47 -0.01 1.99", "As -3.47 -0.01 -1.99", "As 3.45 -0.01 -2.01", "As 3.45 -0.01 2.01", "As 1.16 -3.25 2.01", "As 1.16 -3.25 -2.01", "As -2.32 -3.25 0.00", "As 0.01 -0.01 4.00", "As 0.01 -0.01 -4.00"]}}, "run_times": ["r²SCAN relaxation of the host alone in the dipole's cell, with a search for lower electronic states, in our DFT code (576 atoms): 49 s on one H100.", "a search of a defect's sites and shapes, with the learned potential PET-MAD, 2 runs (576 atoms): 141 to 154 s each on 16 vCPUs (AMD EPYC, Intel Xeon).", "r²SCAN relaxation of the defect in the dipole's cell, with a search for lower electronic states, in our DFT code, 13 runs (576 atoms): 42 to 143 s each on one H200.", "relaxations with a learned potential, and not DFT, 7 runs (576 atoms): 4 to 11 s each on one shared H100.", "r²SCAN relaxation of the defect in the dipole's cell, with a search for lower electronic states, in our DFT code, 3 runs (576 atoms): 73 to 125 s each on one H100.", "HSE06 single point of the defect in the dipole's cell, with a search for lower electronic states, in our DFT code, 2 runs (576 atoms): 91 to 96 s each on one H200.", "HSE06 single point of the host alone in the dipole's cell, with a search for lower electronic states, in our DFT code (576 atoms): 87 s on one H200.", "r²SCAN relaxation of carriers that the clean core traps, in the dipole's cell, with a search for lower electronic states, in our DFT code, 2 runs (576 atoms): 49 to 93 s each on one H200.", "HSE06 single point of carriers that the clean core traps, in the dipole's cell, with a search for lower electronic states, in our DFT code (576 atoms): 87 s on one H200.", "dielectric-dependent r²SCAN hybrid single point of the defect in the dipole's cell, with a search for lower electronic states, in our DFT code (576 atoms): 132 s on one H100.", "dielectric-dependent r²SCAN hybrid single point of the host alone in the dipole's cell, with a search for lower electronic states, in our DFT code (576 atoms): 120 s on one H200.", "r²SCAN relaxation of the host alone in the perfect supercell, with a search for lower electronic states, in our DFT code (576 atoms): 41 s on one H100.", "r²SCAN relaxation of the defect in the perfect supercell, with a search for lower electronic states, in our DFT code, 3 runs (576 atoms): 45 to 90 s each on one H200.", "HSE06 single point of the defect in the perfect supercell, with a search for lower electronic states, in our DFT code (576 atoms): 91 s on one H200.", "HSE06 single point of the host alone in the perfect supercell, with a search for lower electronic states, in our DFT code (576 atoms): 87 s on one H200.", "dielectric-dependent r²SCAN hybrid single point of the defect in the perfect supercell, with a search for lower electronic states, in our DFT code (576 atoms): 111 s on one H200.", "dielectric-dependent r²SCAN hybrid single point of the host alone in the perfect supercell, with a search for lower electronic states, in our DFT code (576 atoms): 114 s on one H200."]}